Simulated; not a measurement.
{"formula": "VNCl4", "space_group": "P-1", "property": "electric field gradients and quadrupole couplings", "method": {"name": "r²SCAN+U+rVV10 (U = 1 eV on V)", "program": "dft", "known_error": "In our tests on 74 crystals, none a known magnet or with a U, 83 quadrupole couplings lay typically 10% from the measured ones, but small ones can be far off, and in four salts with nearly degenerate d orbitals Fe's Mössbauer splittings were mostly 1.6 to 3 times too large."}, "notes": ["The gradients are for atoms at rest. Vzz is the tensor's principal value of largest size. A coupling is the size of eQVzz/h, for the isotope's tabulated quadrupole moment Q (Stone, IAEA, INDC(NDS)-0833, 2021). A site's number counts its element's sites in the structure's order.", "The remaining notes are on the crystal's structure and ground state.", "In our tests on five chlorides and bromides, the gap in r²SCAN with a U was up to 1.5 eV too narrow."], "caution": "Some of these results are doubtful; see the notes after them.", "values": {"sites": {"V": {"Vzz_1e21_V_per_m2": -10.3, "asymmetry": 0.15, "isotope": "51V", "quadrupole_coupling_size_MHz": 12.9, "highest_NQR_line_MHz": 2.77}, "N": {"Vzz_1e21_V_per_m2": 4.66, "asymmetry": 0.17, "isotope": "14N", "quadrupole_coupling_size_MHz": 2.3, "highest_NQR_line_MHz": 1.83}, "Cl1": {"Vzz_1e21_V_per_m2": 9.8, "asymmetry": 0.44, "Vzz_axis": "towards a neighbouring V", "isotope": "35Cl", "quadrupole_coupling_size_MHz": 19.4, "highest_NQR_line_MHz": 9.98}, "Cl2": {"Vzz_1e21_V_per_m2": 11.1, "asymmetry": 0.93, "Vzz_axis": "towards a neighbouring V", "isotope": "35Cl", "quadrupole_coupling_size_MHz": 22.0, "highest_NQR_line_MHz": 12.5}, "Cl3": {"Vzz_1e21_V_per_m2": 44.8, "asymmetry": 0.01, "Vzz_axis": "towards a neighbouring N", "isotope": "35Cl", "quadrupole_coupling_size_MHz": 88.6, "highest_NQR_line_MHz": 44.3}, "Cl4": {"Vzz_1e21_V_per_m2": -14.0, "asymmetry": 0.4, "Vzz_axis": "at 90° to its shortest bond (to V)", "isotope": "35Cl", "quadrupole_coupling_size_MHz": 27.6, "highest_NQR_line_MHz": 14.2}}}, "structure": {"cell": {"a": 5.886, "b": 7.061, "c": 7.564, "alpha": 108.3, "beta": 95.29, "gamma": 112.06}, "sites": [["V", "2i", 0.2348, -0.0012, 0.3457], ["N", "2i", 0.4085, 0.148, 0.2408], ["Cl", "2i", 0.0181, 0.2058, 0.4471], ["Cl", "2i", 0.0571, 0.2681, 0.909], ["Cl", "2i", 0.4008, 0.6924, 0.8404], ["Cl", "2i", 0.4529, 0.7742, 0.3443]], "relaxed_in": "r²SCAN+U+rVV10 (U = 1 eV on V)", "starting_structure": "a calculated one from the Materials Project"}, "ground_state": {"method": "r²SCAN+U+rVV10", "program": "dft", "energy_above_hull_meV_per_atom": 329, "magnetic_order": "none"}, "notes_on_the_results": {"notes": ["By Löwdin's projections, Cl2's p orbital along the axis of Vzz holds 1.66 electrons, and the two across it 1.86 each on average; Cl3's p orbital along the axis of Vzz holds 1.04 electrons, and the two across it 1.85 each on average; Cl4's p orbital along the axis of Vzz holds 1.95 electrons, and the two across it 1.73 each on average. These counts move charge from anions to cations, so they compare only between sites with like neighbours, and to about 0.03 electron. In our tests such counts followed large changes of a gradient, but not always those of about 10%.", "Where the asymmetry is near 1, Vzz's sign and axis say little."]}, "run_times": {"this_property": ["r²SCAN+U+rVV10 single point with electric field gradients (12 atoms, 160 k-points): 21 s on 16 vCPUs (AMD EPYC).", "r²SCAN+U+rVV10 single point (12 atoms, 160 k-points): 20 s on 16 vCPUs (AMD EPYC).", "Together these used 11 vCPU-minutes."]}}